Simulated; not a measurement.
{"formula": "La8Sb3As3", "space_group": "C2", "property": "electric field gradients and quadrupole couplings", "method": {"name": "r²SCAN+rVV10", "program": "dft", "known_error": "In our tests on 74 crystals, none a known magnet or with a U, 83 quadrupole couplings lay typically 10% from the measured ones, but small ones can be far off, and in four salts with nearly degenerate d orbitals Fe's Mössbauer splittings were mostly 1.6 to 3 times too large."}, "notes": ["The gradients are for atoms at rest. Vzz is the tensor's principal value of largest size. A coupling is the size of eQVzz/h, for the isotope's tabulated quadrupole moment Q (Stone, IAEA, INDC(NDS)-0833, 2021). A site's number counts its element's sites in the structure's order.", "Spin–orbit coupling is left out, which can move the gradients at and beside Sb. In our tests it moved some heavy elements' by next to nothing, and Bi's in Bi₂Se₃ by over half.", "The gradients are those of the magnetic state, whose order, uneven filling of the orbitals or slight distortion can give a site a gradient or an asymmetry that the structure's symmetry forbids. Where it makes a site's atoms differ, the largest is given. An NQR line leaves out the hyperfine field of that order, which would split it."], "caution": "Some of these results are doubtful; see the notes after them.", "values": {"sites": {"La1": {"Vzz_1e21_V_per_m2": 6.75, "asymmetry": 0.77, "isotope": "139La", "quadrupole_coupling_size_MHz": 33.6, "highest_NQR_line_MHz": 6.75}, "La2": {"Vzz_1e21_V_per_m2": 6.74, "asymmetry": 0.87, "isotope": "139La", "quadrupole_coupling_size_MHz": 33.6, "highest_NQR_line_MHz": 6.6}, "La3": {"Vzz_1e21_V_per_m2": 8.17, "asymmetry": 0.93, "isotope": "139La", "quadrupole_coupling_size_MHz": 40.7, "highest_NQR_line_MHz": 7.91}, "La4": {"Vzz_1e21_V_per_m2": 5.81, "asymmetry": 0.97, "isotope": "139La", "quadrupole_coupling_size_MHz": 28.9, "highest_NQR_line_MHz": 5.58}, "Sb1": {"Vzz_1e21_V_per_m2": -5.07, "asymmetry": 0.96, "isotope": "121Sb", "quadrupole_coupling_size_MHz": 66.5, "highest_NQR_line_MHz": 17.7}, "Sb2": {"Vzz_1e21_V_per_m2": 5.04, "asymmetry": 0.53, "isotope": "121Sb", "quadrupole_coupling_size_MHz": 66.2, "highest_NQR_line_MHz": 18.9}, "As1": {"Vzz_1e21_V_per_m2": 6.03, "asymmetry": 0.35, "Vzz_axis": "along b", "isotope": "75As", "quadrupole_coupling_size_MHz": 45.3, "highest_NQR_line_MHz": 23.1}, "As2": {"Vzz_1e21_V_per_m2": 7.33, "asymmetry": 0.16, "Vzz_axis": "at 81° to its shortest bond (to La)", "isotope": "75As", "quadrupole_coupling_size_MHz": 55.1, "highest_NQR_line_MHz": 27.7}}}, "structure": {"cell": {"a": 13.325, "b": 9.422, "c": 9.38, "beta": 134.36}, "sites": [["La", "4c", 0.0749, 0, 0.3993], ["La", "4c", 0.0791, 0.6231, 0.271], ["La", "4c", 0.1681, 0.3811, 0.7251], ["La", "4c", 0.187, 0.2344, 0.1276], ["Sb", "2a", 0, 0.9252, 0], ["Sb", "4c", 0.2455, 0.5601, 0.1143], ["As", "2b", 0, 0.694, 0.5], ["As", "4c", 0.1224, 0.3095, 0.3682]], "relaxed_in": "r²SCAN+rVV10", "starting_structure": "a guess, made by putting other elements into another crystal's structure, and relaxing or resizing it with learned potentials"}, "ground_state": {"method": "r²SCAN+rVV10", "program": "dft", "energy_above_hull_meV_per_atom": 42, "magnetic_order": "ferromagnetic", "kind_of_order_is_decided_in_this_method": false}, "notes_on_the_results": {"notes": ["By Löwdin's projections, As1's p orbital along the axis of Vzz holds 1.27 electrons, and the two across it 1.30 each on average; As2's p orbital along the axis of Vzz holds 1.27 electrons, and the two across it 1.29 each on average. These counts move charge from anions to cations, so they compare only between sites with like neighbours, and to about 0.03 electron. In our tests an imbalance of under 0.2 electron followed the gradient poorly.", "At La1, La2, La3, La4, Sb1 and Sb2, a coarser mesh of k-points may change the gradient by up to a quarter, or by 0.04 × 10²¹ V/m² where it is small.", "Where the asymmetry is near 1, Vzz's sign and axis say little.", "The remaining notes are on the crystal's structure and ground state.", "The magnetic order is undecided, since the lowest states are too close to rank with confidence. DFT often gives a metal weak moments that the real one lacks, so this one's may not be real."]}, "run_times": {"this_property": ["r²SCAN+rVV10 single point with electric field gradients, 2 runs (14 atoms, spin-polarised): 3.3 min (6×6×6 k-mesh) and 3.6 min (500 k-points) on 16 vCPUs (AMD EPYC).", "r²SCAN+rVV10 single point (14 atoms, 6×6×6 k-mesh, spin-polarised): 3.9 min on 16 vCPUs (AMD EPYC).", "Together these used 2.9 vCPU-hours."]}}